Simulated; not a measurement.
{"formula": "V3O5F", "space_group": "Pmn2_1", "property": "magnetic ground state among collinear orders", "method": {"name": "r²SCAN+U (U = 1 eV on V)", "program": "dft", "known_error": "On oxides and halides with a U in our tests, it told rightly whether a magnet has a net moment or is an antiferromagnet in 158 of 184, missed measured ordered moments by 0.3 μB on average, and gave an order to 10 of 11 that really have none. Its competing phases and elements may have used one too. Put on one zero, their energies agreed within 0.13 meV per atom in nine of ten, but about one magnetic run in fifty ended in another state."}, "notes": ["The moments are spins alone, and a site's is that within a sphere whose radius is about 0.4 of its atom's shortest bond.", "A label such as V1 counts that element's sites, in the structure's order.", "In our tests on oxides, the gap in r²SCAN with a U missed measured ones by 0.5 eV on average, and was about as often too wide as too narrow."], "caution": "Some of these results are doubtful; see the notes after them.", "values": {"magnetic_order": "ferromagnetic", "kind_of_order_is_decided_in_this_method": true, "net_moment_μB_per_formula_unit": 4.0, "magnetisation_T": 0.51, "site_moments_μB": {"V1": 0.89, "V2": 0.99, "V3": 1.38, "O1": -0.1, "O2": -0.05, "O3": -0.1, "O4": -0.06, "O5": -0.04}, "list_of_orders": [{"order": "parallel spins", "energy_meV_per_magnetic_atom": 0}, {"order": "spins opposed in none of the V1–V1 pairs at 2.99 Å, none of the V1–V3 pairs at 3.44 Å, none of the V2–V3 pairs at 3.45 Å, none at 3.47 Å and all of the V1–V2 pairs at 3.49 Å", "energy_meV_per_magnetic_atom": 10.1}, {"order": "spins opposed in none of the V1–V1 pairs at 2.99 Å, none of the V1–V3 pairs at 3.44 Å, none of the V2–V3 pairs at 3.45 Å, all at 3.47 Å and none of the V1–V2 pairs at 3.49 Å", "energy_meV_per_magnetic_atom": 24}, {"order": "spins opposed in all of the V1–V1 pairs at 2.99 Å, half of the V1–V3 pairs at 3.44 Å, half of the V2–V3 pairs at 3.45 Å, half at 3.47 Å and half of the V1–V2 pairs at 3.49 Å", "energy_meV_per_magnetic_atom": 45}]}, "structure": {"cell": {"a": 2.986, "b": 4.541, "c": 13.613}, "sites": [["V", "2a", 0, 0.2031, 0], ["V", "2a", 0, 0.2118, 0.3139], ["V", "2a", 0, 0.2915, 0.6569], ["O", "2a", 0, 0.5162, 0.2242], ["O", "2a", 0, 0.5741, 0.5506], ["O", "2a", 0, 0.9275, 0.0883], ["O", "2a", 0, 0.9543, 0.4208], ["O", "2a", 0, 0.9727, 0.7559], ["F", "2a", 0, 0.5593, 0.8863]], "relaxed_in": "r²SCAN+U (U = 1 eV on V)", "starting_structure": "a calculated one from the Materials Project"}, "ground_state": {"method": "r²SCAN+U", "program": "dft", "energy_above_hull_meV_per_atom": 0}, "notes_on_the_results": {"notes": ["By their coarse meshes of k-points, the list's energies can be several meV off.", "This is the lowest state found from 34 collinear starts. The list's distances and energies, per V, are from rougher runs with fewer k-points, on the structure relaxed from parallel spins. With the two compared states relaxed and with the full k-points, the best other state lies 9.7 meV per V higher. The best other state turns over less often than the simplest orders do, as with two layers up and two down. Against parallel spins, one of the simplest lies at +38 meV per V with the full k-points, and any that had only a rougher run may lie lower. The list leaves out further states, from +26 up.", "The electrons with a U may settle in several states, and this is the lowest that a search found in this cell."]}}